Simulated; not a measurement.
{"formula": "TiSi", "space_group": "Pnma", "property": "relaxed structure and ground state", "method": {"name": "PBEsol", "program": "dft", "in_general": "The crystal is relaxed with density functional theory in a plane-wave PAW code, using PBEsol, a GGA functional, with spin. DFT starts from a learned potential's guess (PET-MAD or PET-OMat) where that lies near the starting structure, and from the starting structure too where the guess goes far. A few collinear magnetic orders are tried wherever a moment survives, and the relaxation keeps the starting symmetry unless such an order lowers it. All this is at 0 K, for perfectly ordered crystals, without zero-point energy, spin–orbit coupling, a Hubbard U or long-range dispersion forces."}, "values": {"volume_Å3_per_atom": 14.5, "density_g_per_cm3": 4.35, "formation_energy_eV_per_atom": -0.847, "band_gap_eV": 0.0, "magnetic_order": "none"}, "structure": {"cell": {"a": 6.457, "b": 3.62, "c": 4.964}, "sites": [["Ti", "4c", 0.1761, 0.25, 0.1292], ["Si", "4c", 0.0442, 0.25, 0.6465]], "relaxed_in": "PBEsol", "starting_structure": "a calculated one from the Materials Project", "before_relaxation": {"space_group": "Pnma", "cell": {"a": 6.512, "b": 3.632, "c": 4.993}, "sites": [["Ti", "4c", 0.1757, 0.25, 0.1282], ["Si", "4c", 0.0439, 0.25, 0.6446]]}}, "notes_on_the_results": {"notes": ["Relaxed TiSi: space group Pnma, 8 atoms in the primitive cell, 14.50 Å³ per atom, 4.35 g/cm³", "Neighbours: Ti has 7 Si at 2.54 to 2.74 Å and 8 Ti (2 at 3.18, 4 at 3.22 and 2 at 3.44 Å). Si has 2 Si at 2.39 Å and 7 Ti at 2.54 to 2.74 Å.", "Formation energy: −0.847 eV per atom, from ω-Ti (space group P6/mmm; PBEsol puts this form 14 meV per atom lower than hcp Ti) and Si (space group Fd-3m).", "Magnetism: no moments. No lower state came from starting with parallel spins.", "Band gap (PBEsol): none, as the valence and conduction bands overlap, by at least 0.43 eV. The density of states at the Fermi level, averaged over about 0.1 eV, is 0.26 per eV per atom."]}, "run_times": {"this_calculation": ["PBEsol single point, 5 runs (8 atoms): from 6 s (80 k-points, spin-polarised) to 15 s (768 k-points) on 4 vCPUs (Intel Xeon), summing to 50 s.", "PBEsol relaxation (8 atoms, 320 k-points, 5 steps): 16 s on 4 vCPUs (Intel Xeon).", "PBEsol relaxation (8 atoms, 768 k-points, 4 steps): 13 s on 16 vCPUs (Intel Xeon).", "PBEsol single point with band energies, 3 runs (8 atoms, 400 k-points): from 9 s (bands at 10 k-points) to 20 s (bands at 320 k-points) on 4 vCPUs (Intel Xeon), summing to 41 s.", "PBEsol single point with band energies (8 atoms, 400 k-points, bands at 1,040 k-points): 47 s on 16 vCPUs (Intel Xeon).", "Together these used 23 vCPU-minutes."]}}